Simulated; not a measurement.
{"formula": "C18H16BNO4", "space_group": "Cc", "property": "band gap", "method": {"name": "HSE06, without phonons or spin–orbit coupling, but for the values that name the coupling", "program": "dft", "known_error": ""}, "notes": ["Coordinates of k are in the reciprocal axes of the conventional cell."], "structure": {"cell": {"a": 7.165, "b": 17.036, "c": 12.165, "beta": 90.68}, "sites": [["C", "4a", 0, 0.009, 0], ["C", "4a", 0.0455, 0.0385, 0.4099], ["C", "4a", 0.1343, 0.2695, 0.8108], ["C", "4a", 0.1556, 0.3749, 0.35], ["C", "4a", 0.137, 0.0377, 0.0711], ["C", "4a", 0.1641, 0.2944, 0.3537], ["C", "4a", 0.1638, 0.1897, 0.8005], ["C", "4a", 0.1989, 0.4127, 0.2519], ["C", "4a", 0.1925, 0.3226, 0.7301], ["C", "4a", 0.2319, 0.0556, 0.3954], ["C", "4a", 0.2462, 0.3689, 0.1604], ["C", "4a", 0.2518, 0.2877, 0.1669], ["C", "4a", 0.2521, 0.1636, 0.7051], ["C", "4a", 0.2836, 0.2973, 0.6372], ["C", "4a", 0.2977, 0.2355, 0.0737], ["C", "4a", 0.3111, 0.2162, 0.6253], ["C", "4a", 0.3264, 0.0207, 0.055], ["C", "4a", 0.3705, 0.0264, 0.4667], ["H", "4a", 0.1156, 0.4078, 0.4219], ["H", "4a", 0.098, 0.0726, 0.1416], ["H", "4a", 0.1389, 0.2599, 0.4267], ["H", "4a", 0.1159, 0.1485, 0.8621], ["H", "4a", 0.1949, 0.4762, 0.2473], ["H", "4a", 0.2258, 0.1937, 0.2725], ["H", "4a", 0.1716, 0.2059, 0.0439], ["H", "4a", 0.2787, 0.3967, 0.0831], ["H", "4a", 0.2736, 0.1013, 0.6931], ["H", "4a", 0.3533, 0.2697, 0.0062], ["H", "4a", 0.3283, 0.3386, 0.5748], ["H", "4a", 0.3811, 0.1947, 0.5528], ["H", "4a", 0.3543, 0.478, 0.5147], ["H", "4a", 0.433, 0.0418, 0.1118], ["H", "4a", 0.3978, 0.1904, 0.0986], ["H", "4a", 0.4382, 0.4387, 0.8549], ["B", "4a", 0.5133, 0.1109, 0.3508], ["O", "4a", 0.042, 0.4481, 0.9365], ["O", "4a", 0.0426, 0.3077, 0.8911], ["O", "4a", 0.1373, 0.3966, 0.7558], ["O", "4a", 0.3106, 0.1014, 0.317], ["N", "4a", 0.2105, 0.2538, 0.2636]], "relaxed_in": "r²SCAN+rVV10", "starting_structure": "a measured one from the Crystallography Open Database"}, "values": {"band_gap_eV": 3.15, "gap_type": "direct", "valence_top_at": "Γ", "conduction_bottom_at": "Γ", "least_direct_gap_eV": 3.15, "band_gap_with_spin_orbit_eV": 3.15}, "ground_state": {"method": "r²SCAN+rVV10", "program": "dft", "energy_above_hull_meV_per_atom": 188, "band_gap_eV": 2.31, "magnetic_order": "none"}, "notes_on_the_results": {"notes": ["The conduction bands are as low at a point near k = (0.34, 1, −0.08), to within 0.01 eV.", "Spin–orbit coupling doesn't change the gap in r²SCAN on this structure, and so is taken not to change HSE06's.", "The remaining notes are on the crystal's structure and ground state.", "Its volume ends 6% smaller than in the measured structure from which it began. The calculation leaves out thermal and zero-point expansion."]}, "run_times": {"this_property": ["HSE06 single point with band energies (80 atoms, 20 k-points, bands at 6 k-points): 1.9 min on 32 vCPUs (Intel Xeon).", "r²SCAN single point, 2 runs (80 atoms): 20 s (16 k-points) and 72 s (75 k-points) on 16 vCPUs (Intel Xeon).", "r²SCAN single point with band energies, 2 runs (80 atoms, 16 k-points): 69 s (bands at 33 k-points) and 93 s (bands at 53 k-points) on 16 vCPUs (Intel Xeon).", "r²SCAN+SOC single point with band energies (80 atoms, 16 k-points, with a search for the band edges over many further k-points): 6.3 min on 16 vCPUs (Intel Xeon).", "Together these used 3.8 vCPU-hours.", "Of these, the runs added for a study of the band edges with spin–orbit coupling (methods run: r²SCAN, r²SCAN+SOC) used 2.8 vCPU-hours.", "A calculation may also rest on runs that weren't added for it."]}}